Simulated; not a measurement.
{"formula": "Ru3Al2Si", "space_group": "Cmmm", "property": "relaxed structure and formation energy", "method": {"name": "r²SCAN", "program": "dft", "known_error": "On alloys and other crystals with few anions or none in our tests, it missed measured formation enthalpies by 0.05 eV per atom and volumes by 1.5% on average. Its competing phases and elements may have used any of our builds. Put on one zero, their energies agreed within 0.13 meV per atom in nine of ten, but about one magnetic run in fifty ended in another state."}, "notes": ["A learned potential took the relaxation's first steps, and DFT finished it. No distortion of lower symmetry was looked for, except any that an order of spins or orbitals brings, so the crystal may be unstable against one.", "The hull is built from a list of measured and predicted phases of these elements, in the same method. Most of those were relaxed by a learned potential and then loosely by DFT, which in a few left the potential's cell as it was.", "In our tests the cohesive energies of 22 transition metals missed by 0.4 eV per atom on average, and a compound carries its elements' errors in proportion.", "The states at the Fermi level are averaged over about 0.1 eV.", "A label such as Ru1 counts that element's sites, in the structure's order.", "The formation energy is relative to hcp Ru, fcc Al and diamond Si.", "Our list of phases has no other structure of this formula, so none was compared."], "structure": {"cell": {"a": 4.184, "b": 12.513, "c": 2.952}, "sites": [["Ru", "2a", 0, 0, 0], ["Ru", "4i", 0, 0.3401, 0], ["Al", "4j", 0, 0.1699, 0.5], ["Si", "2c", 0.5, 0, 0.5]], "relaxed_in": "r²SCAN", "before_relaxation": {"source": "a calculated one from the Alexandria database", "space_group": "Cmmm", "cell": {"a": 4.218, "b": 12.612, "c": 2.973}, "sites": [["Ru", "2a", 0, 0, 0], ["Ru", "4i", 0, 0.3404, 0], ["Al", "4j", 0, 0.1704, 0.5], ["Si", "2c", 0.5, 0, 0.5]]}}, "values": {"formation_energy_eV_per_atom": -0.76, "energy_above_hull_meV_per_atom": 0, "cohesive_energy_eV_per_atom": 5.88, "band_gap_eV": 0.0, "states_at_fermi_level_per_eV_per_atom": 0.58, "unenhanced_sommerfeld_coefficient_mJ_per_K2_per_mol_of_atoms": 1.36, "density_g_per_cm3": 8.28, "volume_Å3_per_atom": 12.88, "magnetic_order": "none", "dimensions_of_bonding": 3, "is_polar": false, "nearest_neighbours_Å": {"Ru–Si": 2.49, "Ru–Al": 2.56}, "neighbours": {"Ru1": "4 Si at 2.56 Å, 4 Al at 2.59 Å and 6 Ru (4 at 2.89 and 2 at 2.95 Å)", "Ru2": "2 Si at 2.49 Å, 6 Al (4 at 2.56 and 2 at 2.59 Å) and 6 Ru (2 at 2.89, 2 at 2.95 and 2 at 3.08 Å)", "Al": "8 Ru (4 at 2.56 and 4 at 2.59 Å), 4 Al (2 at 2.90 and 2 at 2.95 Å) and 2 Si at 2.98 Å", "Si": "8 Ru (4 at 2.49 and 4 at 2.56 Å), 2 Si at 2.95 Å and 4 Al at 2.98 Å"}, "lowest_mixture_of_other_formulas": [{"formula": "Ru4Al3Si", "space_group": "R-3m", "share_of_atoms": 0.667, "formation_energy_eV_per_atom": -0.753, "structure_is_by_analogy": true}, {"formula": "Ru2AlSi", "space_group": "P4/mmm", "share_of_atoms": 0.333, "formation_energy_eV_per_atom": -0.764, "structure_is_from": "OQMD"}], "energy_above_that_mixture_meV_per_atom": -4}, "notes_on_the_results": {"notes": ["The relaxed crystal is itself among the listed phases, one from Alexandria.", "No lower state came from starting with parallel spins."]}, "run_times": {"relaxation_and_ground_state": ["The learned potential PET-MAD, first guess at the structure, which DFT may not use (6 atoms): 13 s on 4 vCPUs (AMD EPYC).", "r²SCAN single point, 5 runs (6 atoms): from 7 s (120 k-points, spin-polarised) to 13 s (1,056 k-points) on 4 vCPUs (AMD EPYC), summing to 46 s.", "r²SCAN relaxation (6 atoms, 486 k-points, 5 steps): 14 s on 4 vCPUs (AMD EPYC).", "r²SCAN relaxation (6 atoms, 1,056 k-points, 6 steps): 11 s on 16 vCPUs (AMD EPYC).", "r²SCAN single point with band energies (6 atoms, 560 k-points, bands at 432 k-points): 7 s on 16 vCPUs (AMD EPYC).", "Together these used 9.7 vCPU-minutes."]}}